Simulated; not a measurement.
{"formula": "C2H6SeSCl2", "space_group": "P2_1", "property": "band gap", "method": {"name": "HSE06, without phonons or spin–orbit coupling, but for the values that name the coupling", "program": "dft", "known_error": ""}, "notes": ["HSE06's band edges were sought on its k-mesh, at points where the ground state's bands lie at or near their edges, and where its own levels pointed to a narrower gap. So a place that symmetry doesn't fix is usually taken from those bands, and is only rough.", "Coordinates of k are in the reciprocal axes of the conventional cell."], "values": {"band_gap_eV": 3.8, "gap_type": "indirect", "valence_top_at": "near k = (0, 0.19, 0)", "conduction_bottom_at": "near k = (0.28, 0.39, 0.39)", "least_direct_gap_eV": 3.88, "least_direct_gap_at": "zone-boundary point k = (0, 0, 0.5)", "band_gap_with_spin_orbit_eV": 3.73}, "structure": {"cell": {"a": 6.348, "b": 6.729, "c": 7.856, "beta": 98.71}, "sites": [["C", "2a", 0.1358, 0, 0.3048], ["C", "2a", 0.1945, 0.7226, 0.8683], ["H", "2a", 0.0743, 0.8355, 0.8805], ["H", "2a", 0.1084, 0.8929, 0.2], ["H", "2a", 0.2039, 0.9293, 0.4251], ["H", "2a", 0.203, 0.6116, 0.9702], ["H", "2a", 0.2373, 0.1225, 0.2757], ["H", "2a", 0.3485, 0.7919, 0.8643], ["Se", "2a", 0.3326, 0.3467, 0.6511], ["S", "2a", 0.1122, 0.6097, 0.6631], ["Cl", "2a", 0.2687, 0.226, 0.9187], ["Cl", "2a", 0.3868, 0.4828, 0.3614]], "relaxed_in": "r²SCAN+rVV10", "starting_structure": "a measured one from the Crystallography Open Database"}, "ground_state": {"method": "r²SCAN+rVV10", "program": "dft", "energy_above_hull_meV_per_atom": 43, "band_gap_eV": 2.92, "magnetic_order": "none"}, "notes_on_the_results": {"notes": ["The gap with spin–orbit coupling is HSE06's, less the 0.07 eV that the coupling takes from the gap in r²SCAN on this structure."]}, "run_times": {"this_property": ["HSE06 single point with band energies (24 atoms, 36 k-points, bands at 10 k-points): 34 s on 16 vCPUs (AMD EPYC).", "r²SCAN single point (24 atoms, 36 k-points): 10 s on 4 vCPUs (AMD EPYC).", "r²SCAN single point (24 atoms, 120 k-points): 12 s on 16 vCPUs (AMD EPYC).", "r²SCAN single point with band energies, 3 runs (24 atoms, 36 k-points): from 9 s (bands at 25 k-points) to 17 s (bands at 70 k-points) on 16 vCPUs (AMD EPYC), summing to 40 s.", "r²SCAN+SOC single point with band energies (24 atoms, 36 k-points, with a search for the band edges over many further k-points): 62 s on 16 vCPUs (AMD EPYC).", "Together these used 40 vCPU-minutes.", "Of these, the runs added for a study of the band edges with spin–orbit coupling (methods run: r²SCAN, r²SCAN+SOC) used 31 vCPU-minutes.", "A calculation may also rest on runs that weren't added for it."]}}